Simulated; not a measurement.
{"reaction": "GaH2(NEt2) → GaH2 + NEt2", "what": "Loss of NEt2 from (diethylamido)dihydridogallium as a radical, in the gas", "ligands": {"NEt2": "diethylamido"}, "about": "Each species is calculated as one uncharged molecule in vacuum, in its lowest form found, whatever its form in a real solid, liquid or vapour. Molecules are chosen to fill series, and some have never been made.", "series": ["Loss of NEt2 from MH2(NEt2) as a radical, in the gas", "Loss of X from GaH2X as a radical, in the gas", "Loss of NEt2 from Ga(NEt2)Z2 as a radical, in the gas"], "method": {"program": "The DFT code, in Gaussian basis sets, with all electrons and scalar relativity (X2C).", "structures": "Shapes, conformers and spins were searched with the learned potential OrbMol-v2. The lowest few of each spin were then relaxed in PBE0-D3(BJ), which also gave the harmonic vibrations. That used x2c-TZVPPall on C and H, and the energies' basis on other atoms.", "energies": "Single points on those structures, each with a search for lower electronic states, in x2c-TZVPPall (quadruple zeta from K on) with added diffuse functions, and with no counterpoise correction. Open shells are unrestricted, and so is a singlet where that lowers it. Each species has the spin that is lowest in ωB97M-V, which is the main method. ωB97M(2) is a double hybrid.", "CCSD(T)": "On restricted Hartree–Fock orbitals, in x2c-TZVPPall, plus MP2's change on going to x2c-QZVPPall with added diffuse functions. Hf to Hg instead have cc-pwCVTZ-PP and cc-pwCVQZ-PP, with core potentials. The valence is correlated, with any shells just under it, and the rest is frozen. It isn't extrapolated to a complete basis.", "thermal_terms": "An ideal gas at 1 bar, of rigid rotors with PBE0-D3(BJ)'s unscaled harmonic vibrations. The entropy of modes under about 100 cm⁻¹ is damped by Grimme's formula. Only one conformer counts, so entropies and free energies of floppy molecules are rough. All the methods share these terms, and the spin–orbit shift.", "charges_and_bond_orders": "Intrinsic charges and spin populations come from the DFT code's own form of intrinsic atomic orbitals, and bond orders are Wiberg–Mayer indices in similar orbitals.", "spin_orbit_coupling": "Only degenerate radicals' first-order lowering is counted, from their PBE0 orbitals, or for a free atom from the DFT code's built-in PBE atom."}, "check_against_measurements": "This reaction counts as unchecked, as the check had too few cases like it. On 36 measured main-group bond enthalpies (nearly all to H, halogens or alkyls, and none of them to Ga or In), ωB97M-V is off by a mean of 10 kJ/mol (3.1%), and passes the marks that were set beforehand.", "check_of_the_search": "Of 139 random reactions that were searched again, with 2.5 times the effort and other random starts, 0 of 263 species and 2 of 32 saddles came out over 4 kJ/mol lower. The largest fall in a barrier was 41 kJ/mol (13%). The reaction enthalpies moved by a mean of 0.1 kJ/mol (0.04%). That leaves out 1 whose repeat hadn't ended.", "products_less_reactants": {"enthalpy_at_298_K_kJ_per_mol": {"ωB97M-V": 328.0, "PBE0-D3(BJ)": 317.5, "r²SCAN-D4": 309.5, "ωB97M(2)": 342.2, "CCSD(T)": 345.8}, "agreement": "The 5 values agree on its sign. They span 36 kJ/mol, or 11% of ωB97M-V's.", "its_parts_kJ_per_mol": {"ωB97M-V electronic energy": 345.4, "spin–orbit shift": 0.0, "PBE0-D3(BJ) zero-point energy": -22.2, "heating to 298 K": 4.8}, "PBE0-D3(BJ)_entropy_at_298_K_J_per_mol_K": 174, "ωB97M-V_Gibbs_energy_at_1_bar_kJ_per_mol": {"298 K": 276, "500 K": 241, "700 K": 206}, "D3(BJ)_dispersion's_part_of_PBE0's_value_kJ_per_mol": 11.5}, "the_broken_bond_in_PBE0-D3(BJ)": {"ligand": "NEt2", "distances_Å": {"Ga–N": 1.811}, "bond_order": 1.09, "relaxed_force_constant_N_per_m": 374, "ligand's_intrinsic_charge_e": -0.25, "ligand's_Bader_charge_e": -0.51, "electronic_energy_to_part_the_unrelaxed_fragments_kJ_per_mol": 353, "their_relaxation_afterwards_kJ_per_mol": {"the rest": -3, "the ligand": -17}}, "ceilings_on_the_rate": {"method": "A rough ceiling, as no path was searched: the equilibrium constant, times the rate at which the two products would rejoin if every collision of hard spheres 5 Å across did so, and at most kT/h. A barrier to rejoining, a change of spin or the need to line up makes the real rate lower, perhaps by powers of ten. It's the forward rate alone, in the high-pressure limit, so a small molecule at a reactor's pressure can be far slower, and a surface far faster. The rates aren't checked against measurements, and an error of 10 kJ/mol changes one 8-fold at 300 °C. The methods share their entropies, whose error can be tenfold too, and isn't in the spread.", "200 °C": {"log10_of_the_rate_per_s": {"ωB97M-V": -17.3, "PBE0-D3(BJ)": -16.2, "r²SCAN-D4": -15.3, "ωB97M(2)": -18.9, "CCSD(T)": -19.3}, "spread_across_methods_in_powers_of_ten": 4.0, "in_ωB97M-V": {"set_by": "the products' parting", "ΔH_kJ_per_mol": 327, "log10_of_the_prefactor_of_exp(−ΔH/RT)_per_s": 18.8}}, "300 °C": {"log10_of_the_rate_per_s": {"ωB97M-V": -11.0, "PBE0-D3(BJ)": -10.1, "r²SCAN-D4": -9.4, "ωB97M(2)": -12.3, "CCSD(T)": -12.7}, "spread_across_methods_in_powers_of_ten": 3.3, "in_ωB97M-V": {"set_by": "the products' parting", "ΔH_kJ_per_mol": 327, "log10_of_the_prefactor_of_exp(−ΔH/RT)_per_s": 18.7}}, "400 °C": {"log10_of_the_rate_per_s": {"ωB97M-V": -6.7, "PBE0-D3(BJ)": -5.8, "r²SCAN-D4": -5.2, "ωB97M(2)": -7.8, "CCSD(T)": -8.0}, "spread_across_methods_in_powers_of_ten": 2.8, "in_ωB97M-V": {"set_by": "the products' parting", "ΔH_kJ_per_mol": 326, "log10_of_the_prefactor_of_exp(−ΔH/RT)_per_s": 18.6}}}, "species": [{"species": "GaH2(NEt2)", "name": "(diethylamido)dihydridogallium", "formula": "C4H12GaN", "spin": "singlet", "starts_relaxed": {"by the learned potential": 32, "by DFT, until clearly higher": 3}, "in_PBE0-D3(BJ)": {"bonds_to_the_centre": [{"ligand": "H", "count": 2, "distances_Å": {"Ga–H": 1.547}, "bond_order": 0.94, "relaxed_force_constant_N_per_m": 232, "ligand's_intrinsic_charge_e": -0.15}, {"ligand": "NEt2", "count": 1, "distances_Å": {"Ga–N": 1.811}, "bond_order": 1.09, "relaxed_force_constant_N_per_m": 374, "ligand's_intrinsic_charge_e": -0.25}], "angles_degrees": {"H–Ga–H": [128], "H–Ga–N": [116]}, "centre's_charge_e": {"intrinsic": 0.56, "Bader": 1.28}, "dipole_moment_D": 0.86, "highest_filled_level_eV": -6.33, "orbital_gap_eV": 5.45, "zero_point_energy_kJ_per_mol": 401.1, "entropy_at_298_K_J_per_mol_K": 388, "strongest_harmonic_infrared_bands_[cm⁻¹,km/mol]": [[727, 150], [1228, 95], [2004, 292], [3005, 92], [3125, 124]], "atoms_Å": "Ga 0.000 0.000 0.000; H 0.036 -0.299 -1.518; H 1.100 0.658 0.866; C -3.886 -0.220 0.133; C -2.635 -1.086 0.175; N -1.515 -0.481 0.868; C -1.679 -0.283 2.294; C -1.761 -1.572 3.099; H -4.281 -0.025 1.132; H -3.671 0.741 -0.339; H -4.672 -0.717 -0.439; H -2.885 -2.056 0.624; H -2.320 -1.302 -0.849; H -0.830 0.305 2.652; H -2.571 0.323 2.498; H -0.868 -2.180 2.939; H -2.631 -2.171 2.824; H -1.840 -1.350 4.165"}}, {"species": "GaH2", "name": "gallium dihydride", "formula": "H2Ga", "spin": "doublet", "⟨S²⟩_in_ωB97M-V": 0.752, "starts_relaxed": {"by the learned potential": 8, "by DFT, until clearly higher": 3}, "in_PBE0-D3(BJ)": {"bonds_to_the_centre": [{"ligand": "H", "count": 2, "distances_Å": {"Ga–H": 1.58}, "bond_order": 0.95, "relaxed_force_constant_N_per_m": 196, "ligand's_intrinsic_charge_e": -0.14}], "angles_degrees": {"H–Ga–H": [121]}, "centre's_charge_e": {"intrinsic": 0.29, "Bader": 0.75}, "centre's_intrinsic_spin_population": 0.84, "dipole_moment_D": 0.19, "highest_filled_level_eV": -5.59, "orbital_gap_eV": 3.2, "zero_point_energy_kJ_per_mol": 26.4, "entropy_at_298_K_J_per_mol_K": 225, "strongest_harmonic_infrared_bands_[cm⁻¹,km/mol]": [[737, 116], [1803, 93], [1872, 370]], "atoms_Å": "Ga 0.000 0.000 0.000; H -1.482 -0.367 0.408; H 0.833 -0.936 -0.963"}}, {"species": "NEt2", "name": "diethylaminyl radical", "formula": "C4H10N", "smiles": "CC[N]CC", "spin": "doublet", "⟨S²⟩_in_ωB97M-V": 0.754}], "run_times": ["search over shapes, conformers and spins, with the learned potential OrbMol-v2, 3 runs (3 to 18 atoms): 20 to 82 s each on 4 vCPUs (AMD EPYC, Intel Xeon).", "PBE0-D3(BJ) relaxations and vibrations, in the DFT code (18 atoms): 231 s on 8 vCPUs (AMD EPYC).", "single points in four functionals, with PBE0's charges and bond orders, in the DFT code (18 atoms): 97 s on 8 vCPUs (AMD EPYC).", "PBE0-D3(BJ) relaxations and vibrations, in the DFT code, 2 runs (3 to 15 atoms): 48 to 53 s each on 4 vCPUs (AMD EPYC).", "single points in four functionals, with PBE0's charges and bond orders, in the DFT code, 2 runs (3 to 15 atoms): 19 to 64 s each on 4 vCPUs (AMD EPYC).", "CCSD(T) in a triple-zeta basis, and MP2 in a quadruple-zeta one, in the DFT code, 2 runs (15 to 18 atoms): 129 to 182 s each on 16 vCPUs (AMD EPYC).", "CCSD(T) in a triple-zeta basis, and MP2 in a quadruple-zeta one, in the DFT code (3 atoms): 11 s on 4 vCPUs (AMD EPYC).", "PBE0-D3(BJ) single points of the two unrelaxed fragments, in the DFT code (15 atoms): 7 s on 4 vCPUs (AMD EPYC)."]}